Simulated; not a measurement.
{"formula": "Gd(IO3)3", "space_group": "P2_1/c", "property": "magnetic ground state among collinear orders", "method": {"name": "r²SCAN", "program": "dft", "known_error": "On compounds whose moments are Gd's in our tests, it told rightly whether a magnet has a net moment or is an antiferromagnet in 74 of 88, and gave a net moment to 14 of the 68 antiferromagnets. Its competing phases and elements may have used any of our builds. Put on one zero, their energies agreed within 0.13 meV per atom in nine of ten, but about one magnetic run in fifty ended in another state."}, "notes": ["The moments are spins alone, and a site's is that within a sphere whose radius is about 0.4 of its atom's shortest bond.", "The values with spin–orbit coupling rest on a further run, with no atom moved and the spins started along c. All the others leave it out.", "This is the lowest state found from 13 collinear starts.", "The gap in r²SCAN is typically 20 to 30% too narrow, by our tests."], "caution": "Some of these results are doubtful; see the notes after them.", "structure": {"cell": {"a": 7.159, "b": 8.58, "c": 13.452, "beta": 99.55}, "sites": [["Gd", "4e", 0.1724, 0.2432, 0.1447], ["I", "4e", 0.167, 0.7058, 0.1114], ["I", "4e", 0.2684, 0.0225, 0.89], ["I", "4e", 0.3293, 0.5437, 0.8573], ["O", "4e", 0.0218, 0.5251, 0.3879], ["O", "4e", 0.0298, 0.1684, 0.4884], ["O", "4e", 0.1495, 0.6932, 0.8243], ["O", "4e", 0.1548, 0.5269, 0.182], ["O", "4e", 0.2291, 0.2093, 0.825], ["O", "4e", 0.3215, 0.08, 0.0204], ["O", "4e", 0.3387, 0.0297, 0.2318], ["O", "4e", 0.3637, 0.6641, 0.047], ["O", "4e", 0.4711, 0.1717, 0.6363]], "relaxed_in": "r²SCAN", "starting_structure": "a measured one from the Crystallography Open Database"}, "values": {"magnetic_order": "ferromagnetic", "kind_of_order_is_decided_in_this_method": false, "net_moment_μB_per_formula_unit": 7.0, "magnetisation_T": 0.4, "site_moments_μB": {"Gd": 6.86}, "with_spin_orbit": {"sizes_of_spin_moments_μB": {"Gd": 6.84}, "net_spin_moment_μB_per_formula_unit": 6.97}, "without_it_on_the_same_k_points": {"sizes_of_spin_moments_μB": {"Gd": 6.86}, "net_spin_moment_μB_per_formula_unit": 7.0}}, "ground_state": {"method": "r²SCAN", "program": "dft", "energy_above_hull_meV_per_atom": 5}, "notes_on_the_results": {"notes": ["The lowest orders that were compared lie within 1 meV per magnetic atom of each other, so in this method the crystal would order only below about 10 K, if at all, unless other pairs of spins couple more strongly.", "The crystal lies 5 meV per atom above another structure of this formula, one from the Materials Project in space group P2_1/c too but with its atoms arranged differently.", "The magnetic order is undecided, since the lowest states are too close to rank with confidence. One of them has opposed spins and no net moment, and the values are for another."]}}